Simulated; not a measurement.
{"step": "Si–H + NH₃ → Si–NH₂ + H₂", "site": "a dangling bond on Si, backed by three C", "place": "0.7 Å into the 4H-SiC from interface 1, the Si face, (0001), of 4H-SiC under nitrided SiO₂", "stack": "nitrided SiO₂ on the polar faces of 4H-SiC", "series": ["a molecule that takes the H off one passivated site (at H183, a dangling bond on Si, backed by three C) in a stack of nitrided SiO₂ on the polar faces of 4H-SiC, by the molecule"], "model": "The clean cell has 283 atoms and is 11.1 × 11.1 Å in the plane. It repeats 15 Å of 4H-SiC and 12 Å of amorphous SiO₂, with no vacuum. In the plane the 4H-SiC has r²SCAN's lattice constant (a = 3.078 Å). The film is one small, fully bonded network of about 2.3 g/cm³, which stands in for the glass. It has five N atoms near interface 1, but its band edges and permittivity are taken as the pure oxide's. Interface 1 has six Si–O and five Si–N bonds to the film, with one C adatom on three Si. Interface 2 has three C–Si and three C–O bonds to the film, with eight threefold N atoms in place of C. The cell is one of 48 networks that were annealed by switching bonds under a model of springs, with three H atoms on chosen sorts of site. The learned potential PET-MAD relaxed the lowest, and r²SCAN chose among eight for a low energy, a clean gap, a small field in the channel and a usual density. The cell was aged until 47 anneals and pushes with PET-MAD proposed nothing that r²SCAN put 0.01 eV lower. r²SCAN then relaxed its atoms and its period. A real interface has many local structures, and this is only one.", "method": "Plane-wave PAW DFT in our DFT code, with waves that fade out about a cutoff of 510 eV and end at 561, the one k-point (¼, ¼, ¼) and 0.01 eV of Gaussian smearing. A model of springs sketched routes for this step, with its possible partners and the sides from which they meet. A learned potential followed those, and proposed 2 routes. The meta-GGA r²SCAN took a single point at each one's top, and relaxed the ends of the lowest 1, with all atoms free in a fixed lattice. It ran a climbing-image nudged elastic band of five inner images on 1 of them. The screened hybrid HSE06 then relaxed that route's ends and band again. The values in the double range-separated hybrid HISS are single points on HSE06's structures. The values in r²SCAN+rVV10 and the GGA RPBE are single points on r²SCAN's structures. The periodic images of each stage's fitted dipole are removed by this study's own model of layered dielectrics. Every functional's start, top and end were solved with a search for lower electronic states. This is one step at one site of one model, and another mechanism can be lower. The energies have no vibrations, tunnelling or temperature.", "known_errors": "Against 10 measured activation energies of H₂'s reaction with dangling bonds and of the H's loss, with zero-point terms, HSE06 was 0.35 eV off on average (16% of their size). That missed our marks, but beat predicting no change between like cases. The others' mean misses were: HISS 0.36 eV (17%), r²SCAN 0.39 eV (18%). At the Si and Ge of a channel, its barriers counted from H₂ in the gas were on average 0.33 eV too low (21%), and its energies to free an H atom 0.48 eV too high (18%). Some of the measured barriers count from H₂ dissolved in the oxide, which could move that first error by 0.1 eV (6%) either way. Those are all in Si, SiGe, SiC or SiO₂, and no other material's, passivant's or step's energy was checked. In 162 cases drawn at random, a wider search from another seed found a top over 0.1 eV lower in r²SCAN for 11, by up to 1.05 eV (65% of its barrier). In 124 cases, VASP's r²SCAN barrier on the same structures differed by 0.01 eV on average (0.9%).", "notes": ["In HSE06 and r²SCAN the program warned that an end may lie above its minimum, which would make the barrier from it too low.", "In HSE06 the path dips at least 0.07 eV under its start on that side of the top, so the barrier from that dip is higher."], "conventions": "The reaction energy is the end's less the start's. Each is this route's own local minimum, with the reactants or the products side by side, and their lowest form can lie well under it. Atoms keep their numbers in the clean stack, but for added ones and the site's own H, which follow those, and z runs across the layers. Each near atom is given in one periodic image, so a bond may cross the cell's edge. An IAO charge is an atom's charge in our DFT code's intrinsic atomic orbitals.", "bonds_in_HSE06": {"broken": ["Si177–H284", "N285–H288"], "formed": ["Si177–N285", "H284–H288"]}, "barrier_eV": {"HSE06": 0.55, "HISS": 0.72, "r²SCAN": 0.55, "r²SCAN+rVV10": 0.54, "RPBE": 0.51}, "reverse_barrier_eV": {"HSE06": 0.21, "HISS": 0.32, "r²SCAN": 0.2, "r²SCAN+rVV10": 0.19, "RPBE": 0.17}, "reaction_energy_eV": {"HSE06": 0.34, "HISS": 0.39, "r²SCAN": 0.35, "r²SCAN+rVV10": 0.35, "RPBE": 0.34}, "eV over the neutral passivated site alone and NH₃ in the gas": {"start": {"HSE06": 1.15, "HISS": 1.03, "r²SCAN": 0.9, "r²SCAN+rVV10": 0.61, "RPBE": 1.76}, "top": {"HSE06": 1.7, "HISS": 1.75, "r²SCAN": 1.45, "r²SCAN+rVV10": 1.15, "RPBE": 2.27}, "end": {"HSE06": 1.49, "HISS": 1.42, "r²SCAN": 1.25, "r²SCAN+rVV10": 0.96, "RPBE": 2.1}}, "agreement_of_the_functionals": {"spread_of_the_barrier": "0.21 eV, or 38% of HSE06's barrier", "all_give_the_reaction_energy_one_sign": true}, "paths": {"HSE06": {"distance_along_it_angstrom": [0.0, 1.16, 2.1, 3.26, 4.27, 5.29, 6.21], "uncorrected_energy_eV": [0.0, 0.08, 0.06, -0.07, 0.1, 0.55, 0.34], "lengths_angstrom": {"Si177–H284": [1.45, 1.46, 1.51, 1.61, 2.25, 2.49, 2.75], "Si177–N285": [3.04, 2.55, 2.12, 1.92, 1.88, 1.78, 1.72], "H284–H288": [2.29, 2.05, 2.06, 2.06, 1.71, 0.93, 0.75], "N285–H288": [1.01, 1.01, 1.01, 1.01, 1.02, 1.33, 1.76]}}, "r²SCAN": {"distance_along_it_angstrom": [0.0, 1.0, 2.23, 3.23, 4.35, 5.34, 6.37], "uncorrected_energy_eV": [0.0, 0.07, 0.08, 0.0, 0.18, 0.55, 0.35], "lengths_angstrom": {"Si177–H284": [1.45, 1.46, 1.51, 1.59, 2.3, 2.52, 2.79], "Si177–N285": [3.05, 2.65, 2.09, 1.93, 1.88, 1.78, 1.72], "H284–H288": [2.28, 2.07, 2.06, 2.06, 1.69, 0.92, 0.75], "N285–H288": [1.01, 1.01, 1.01, 1.02, 1.02, 1.34, 1.77]}}}, "hydrogen's_vibrations_in_r²SCAN": {"moving_atoms_with_all_others_held": ["H284", "H288"], "harmonic_modes_per_cm": {"start": [675, 839, 948, 1265, 2365, 3466], "top": ["235i", 847, 1038, 1383, 1474, 2188], "end": [507, 739, 821, 914, 930, 4122]}, "zero_point_energy_to_add_eV": {"barrier": {"H": -0.163, "D": -0.115}, "reverse_barrier": {"H": -0.068, "D": -0.048}, "reaction_energy": {"H": -0.095, "D": -0.067}}}, "rates": {"about": "Estimates as (kT/h) exp(−barrier/kT), with any zero-point term above, and with no entropy or tunnelling. They are for atoms that already lie as at that end, so the supply of a reactant isn't in them. A barrier under 0.15 eV has none, nor has a path with no top between its ends, or an end that is held or that lies over a dip. The isotope ratio is from the harmonic partition functions of the modes above. An error of 0.1 eV is a factor of 18 at 125 °C, and of 6 at 400 °C.", "forward at 125 °C": {"log10_per_second": {"HSE06": 8.0, "HISS": 5.9, "r²SCAN": 8.0, "r²SCAN+rVV10": 8.1, "RPBE": 8.5}, "spread_in_decades": 2.6, "rate_over_that_with_D_for_every_moving_H": 4.5}, "forward at 400 °C": {"log10_per_second": {"HSE06": 10.2, "HISS": 9.0, "r²SCAN": 10.2, "r²SCAN+rVV10": 10.3, "RPBE": 10.5}, "spread_in_decades": 1.5, "rate_over_that_with_D_for_every_moving_H": 2.6}, "reverse at 125 °C": {"log10_per_second": {"HISS": 9.7}, "rate_over_that_with_D_for_every_moving_H": 2.4}, "reverse at 400 °C": {"log10_per_second": {"HISS": 11.3}, "rate_over_that_with_D_for_every_moving_H": 2.0}}, "electrons_in_HSE06": {"gap of 4H-SiC, eV": 3.13, "start": {"iao_charges": {"H284": -0.11, "N285": -0.82, "H286": 0.29, "H287": 0.27, "H288": 0.29, "Si177": 0.92}, "localised orbitals over the valence edge of 4H-SiC": [{"eV": -0.29, "spin": "both", "filling": 1.0, "largest_shares": {"N285": 0.31, "H284": 0.07, "N188": 0.06}}]}, "top": {"iao_charges": {"H284": -0.24, "N285": -0.8, "H286": 0.33, "H287": 0.32, "H288": 0.21, "Si177": 1.17}, "localised orbitals over the valence edge of 4H-SiC": [{"eV": -0.31, "spin": "both", "filling": 1.0, "largest_shares": {"H284": 0.14, "N285": 0.11, "C158": 0.04, "H288": 0.04}}]}, "end": {"iao_charges": {"H284": -0.09, "N285": -0.91, "H286": 0.32, "H287": 0.31, "H288": 0.08, "Si177": 1.18}, "localised orbitals over the valence edge of 4H-SiC": [{"eV": -0.39, "spin": "both", "filling": 1.0, "largest_shares": {"N285": 0.23, "H284": 0.05, "C164": 0.04, "N188": 0.04}}]}}, "ends_in_HSE06": {"start": [{"atom": "H284", "bonds_angstrom": {"Si177": 1.451}}, {"atom": "N285", "bonds_angstrom": {"H286": 1.006, "H288": 1.008, "H287": 1.009}, "bond_angles_degrees": [107.4, 107.4, 108.4]}, {"atom": "H286", "bonds_angstrom": {"N285": 1.006}}, {"atom": "H287", "bonds_angstrom": {"N285": 1.009}}, {"atom": "H288", "bonds_angstrom": {"N285": 1.008}}, {"atom": "Si177", "bonds_angstrom": {"H284": 1.451, "C163": 1.893, "C161": 1.901, "C164": 1.908}, "bond_angles_degrees": [99.7, 109.4, 110.1, 111.1, 111.4, 114.8]}], "end": [{"atom": "H284", "bonds_angstrom": {"H288": 0.752}}, {"atom": "N285", "bonds_angstrom": {"H287": 1.005, "H286": 1.009, "Si177": 1.721}, "bond_angles_degrees": [112.1, 118.5, 120.0]}, {"atom": "H286", "bonds_angstrom": {"N285": 1.009}}, {"atom": "H287", "bonds_angstrom": {"N285": 1.005}}, {"atom": "H288", "bonds_angstrom": {"H284": 0.752}}, {"atom": "Si177", "bonds_angstrom": {"N285": 1.721, "C164": 1.887, "C161": 1.898, "C163": 1.912}, "bond_angles_degrees": [105.3, 105.5, 108.1, 108.4, 113.5, 116.2]}]}, "near_atoms_in_HSE06_angstrom": {"start": {"H288": [-0.99, 1.04, 1.24], "H284": [0.73, 0.85, -0.25], "N285": [-0.61, 1.94, 1.01], "H286": [-1.24, 2.64, 1.37], "H287": [0.27, 2.03, 1.5], "Si177": [0.52, 1.07, -1.67], "Si173": [-1.65, -1.19, -1.56], "C161": [-1.23, 0.57, -2.19], "O232": [1.75, -1.72, -0.1], "O241": [-1.65, -1.44, 0.09], "O261": [-0.07, -2.0, 2.09], "Si176": [1.47, -1.83, -1.72], "C163": [1.82, -0.12, -2.38], "O226": [2.01, -0.39, 2.12], "Si193": [0.72, -0.89, 2.95], "Si210": [2.77, -0.85, 0.8], "O263": [-0.18, 0.4, 3.28], "Si204": [-1.2, -2.64, 1.11], "C158": [-0.3, -2.32, -2.24], "O255": [-2.86, 1.84, -0.11], "N186": [3.29, 0.6, 0.04], "Si174": [-2.53, 1.83, -1.7], "C164": [0.9, 2.84, -2.27], "Si179": [3.47, 0.42, -1.68], "O251": [2.33, 3.6, -0.04], "N188": [-0.32, 4.46, 0.05], "Si146": [-1.21, 0.59, -4.12], "O238": [-3.65, 1.32, 2.18], "Si214": [-0.64, 1.63, 4.22], "O272": [-0.09, 3.12, 3.8], "O273": [3.53, 2.51, 2.22], "Si199": [1.3, 4.72, 0.57], "O266": [1.26, 4.75, 2.16], "Si220": [-1.58, 5.46, 0.65], "O225": [-1.72, 5.48, 2.28]}, "top, those over 0.1 Å from the start": {"H288": [0.0, 0.0, 0.0], "H284": [-0.19, -0.81, -0.4], "N285": [0.39, 1.27, 0.06], "H286": [-0.35, 1.87, 0.43], "H287": [1.26, 1.43, 0.56], "Si177": [0.49, 1.18, -1.71], "Si173": [-1.59, -1.19, -1.46], "O232": [1.92, -1.79, -0.09], "O241": [-2.02, -1.74, 0.09], "O261": [-0.14, -1.94, 2.01], "C163": [1.79, -0.07, -2.28], "Si210": [2.87, -0.89, 0.83], "O263": [-0.18, 0.5, 3.09], "Si204": [-1.27, -2.73, 1.13], "O255": [-2.69, 1.8, -0.08], "N188": [-0.32, 4.32, 0.06], "O272": [-0.15, 3.15, 3.69], "O225": [-1.72, 5.37, 2.29]}, "end, those over 0.1 Å from the start": {"H288": [0.19, -0.37, 0.04], "H284": [0.12, -1.1, -0.14], "N285": [0.38, 1.38, 0.07], "H286": [-0.51, 1.62, 0.47], "H287": [1.15, 1.8, 0.57], "Si177": [0.48, 1.18, -1.64], "O232": [2.08, -1.89, -0.13], "O241": [-1.91, -1.63, 0.07], "C163": [1.78, -0.07, -2.27], "O226": [2.05, -0.5, 2.09], "Si210": [2.92, -0.91, 0.82], "O263": [-0.16, 0.5, 3.07], "O255": [-2.7, 1.82, -0.07], "Si214": [-0.62, 1.66, 4.11], "O272": [-0.13, 3.16, 3.68]}}, "run_times": ["r²SCAN relaxation in our DFT code (283 atoms): 42 s on 16 vCPUs (AMD EPYC).", "r²SCAN single point with a search for lower states in our DFT code, 4 runs (283 to 287 atoms): 96 to 359 s each on 16 vCPUs (AMD EPYC, AMD EPYC 9755, Intel Xeon).", "sketches of the reaction's routes from a model of springs: 4 s on 2 vCPUs (Intel Xeon).", "searches for saddles and their ends with a learned potential, and not DFT (287 atoms): 59 s on one shared H100.", "r²SCAN single point in our DFT code, 2 runs (287 atoms): 39 to 55 s each on 16 vCPUs (AMD EPYC).", "r²SCAN relaxation of a reaction's end in our DFT code, 2 runs (287 atoms): 111 to 121 s each on 16 vCPUs (AMD EPYC, Intel Xeon).", "r²SCAN elastic band in our DFT code (287 atoms): 790 s on 16 vCPUs (AMD EPYC).", "HSE06 relaxation in our DFT code (283 atoms): 272 s on 16 vCPUs (AMD EPYC).", "HSE06 single point with a search for lower states in our DFT code (283 atoms): 34 s on one H100.", "HSE06 relaxation of a reaction's end in our DFT code, 2 runs (287 atoms): 279 to 355 s each on 16 vCPUs (AMD EPYC, Intel Xeon).", "HSE06 elastic band in our DFT code (287 atoms): 1,788 s on 32 vCPUs (AMD EPYC).", "HSE06 single point with a search for lower states in our DFT code, 3 runs (287 atoms): 444 to 1,652 s each on 32 vCPUs (AMD EPYC, Intel Xeon).", "HISS single point with a search for lower states in our DFT code, 3 runs (287 atoms): 449 to 507 s each on 32 vCPUs (AMD EPYC).", "HISS single point with a search for lower states in our DFT code (283 atoms): 56 s on one H200.", "RPBE single point with a search for lower states in our DFT code, 4 runs (283 to 287 atoms): 116 to 153 s each on 16 vCPUs (AMD EPYC, AMD EPYC 9755, Intel Xeon).", "r²SCAN+rVV10 single point with a search for lower states in our DFT code, 4 runs (283 to 287 atoms): 103 to 170 s each on 16 vCPUs (AMD EPYC, AMD EPYC 9755).", "r²SCAN displacements of hydrogen in our DFT code, 3 runs (287 atoms): 278 to 460 s each on 16 vCPUs (AMD EPYC, AMD EPYC 9755)."]}